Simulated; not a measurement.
{"formula": "Cu3MoS4", "space_group": "P-43m", "property": "phonon spectrum", "method": {"name": "harmonic phonons by finite displacements in r²SCAN", "program": "The DFT code for the forces and phonopy 4.13 for the interpolation, with our own scripts for the force constants and sums", "known_error": "In our tests on crystals that r²SCAN makes magnetic metals, the highest optical frequency at Γ, without any longitudinal shift, was typically 4% from the measured one and at worst 19% (12 crystals), but it gave a stable ferromagnet (hcp Co) a large imaginary mode in two programs."}, "notes": ["The force constants are from frozen waves at 4 distinct wavevectors, on a superlattice that is at least 10 Å across.", "The electrons are smeared by 0.15 eV, which weakens any anomaly that comes from the Fermi surface.", "The sums over the modes are given whether or not the crystal survives to each temperature, and leave out anharmonicity, thermal expansion, the electrons' part and the spins' part.", "The k-points can move a metal's low modes far: in our tests a denser mesh raised one by half in one metal, and made a large imaginary one real in another.", "The spectrum is that of this magnetic state, and weak moments that the real metal lacks could hide an instability.", "An instability that the Fermi surface causes between the calculated wavevectors could be missed, as could a weak one to a uniform strain.", "The Debye temperature is that of a Debye spectrum with the same mean frequency, and can lie far from the usual one, which rests on the sound waves.", "The dispersion's lines are in the reciprocal axes of the conventional cell, and run from Γ up to the wave that doubles the primitive cell. A point with * is interpolated, which is least sure for the lowest branches, and can make a real mode imaginary.", "The remaining notes are on the crystal's structure and ground state.", "r²SCAN can give a metal moments that are too large, or that the real one lacks, and can choose the wrong order."], "caution": "The crystal's structure or ground state is in some doubt; see the notes after the results.", "structure": {"cell": {"a": 5.452}, "sites": [["Cu", "3c", 0, 0.5, 0.5], ["Mo", "1b", 0.5, 0.5, 0.5], ["S", "4e", 0.2584, 0.2584, 0.2584]], "relaxed_in": "r²SCAN", "starting_structure": "a calculated one, made by putting other elements into a structure from the Materials Project or the Crystallography Open Database and relaxing it with the learned potential PET-OMat"}, "values": {"has_imaginary_modes": false, "highest_frequency_cm-1": 422, "optical_frequencies_at_gamma_cm-1": [78, 78, 78, 124, 124, 124, 187, 187, 187, 235, 235, 235, 243, 243, 243, 252, 252, 404, 408, 408, 408], "frequencies_at_zone_boundary_cm-1": {"M": [42, 67, 74, 74, 88, 88, 127, 127, 132, 132, 157, 189, 216, 220, 222, 233, 233, 250, 250, 250, 363, 414, 418, 418], "X": [44, 44, 72, 72, 81, 88, 124, 124, 131, 148, 188, 188, 225, 225, 237, 238, 238, 244, 248, 248, 383, 409, 409, 419], "R": [47, 47, 47, 90, 90, 90, 128, 128, 137, 137, 137, 171, 208, 208, 226, 226, 226, 258, 258, 258, 352, 422, 422, 422]}, "dispersion_cm-1": {"(ζ, 0, 0)": {"ζ = 0": [0, 0, 0, 78, 78, 78, 124, 124, 124, 187, 187, 187, 235, 235, 235, 243, 243, 243, 252, 252, 404, 408, 408, 408], "ζ = 1/8*": [16, 16, 30, 77, 77, 78, 124, 124, 124, 183, 187, 187, 233, 233, 235, 242, 244, 244, 250, 251, 398, 409, 409, 413], "ζ = 1/4*": [30, 30, 57, 76, 76, 80, 124, 124, 124, 173, 188, 188, 229, 229, 236, 239, 246, 246, 246, 249, 390, 409, 409, 416], "ζ = 3/8*": [40, 40, 73, 73, 79, 81, 124, 124, 126, 158, 188, 188, 226, 226, 237, 237, 241, 246, 248, 248, 385, 409, 409, 419], "ζ = 1/2": [44, 44, 72, 72, 81, 88, 124, 124, 131, 148, 188, 188, 225, 225, 237, 238, 238, 244, 248, 248, 383, 409, 409, 419]}, "(ζ, ζ, 0)": {"ζ = 0": [0, 0, 0, 78, 78, 78, 124, 124, 124, 187, 187, 187, 235, 235, 235, 243, 243, 243, 252, 252, 404, 408, 408, 408], "ζ = 1/8*": [22, 28, 37, 77, 77, 79, 123, 124, 124, 182, 185, 187, 231, 232, 234, 243, 243, 245, 250, 250, 394, 409, 410, 414], "ζ = 1/4*": [42, 49, 65, 73, 77, 80, 122, 124, 125, 167, 178, 188, 223, 228, 231, 238, 242, 245, 249, 250, 380, 410, 413, 417], "ζ = 3/8*": [49, 59, 74, 77, 81, 83, 122, 126, 129, 147, 165, 189, 218, 224, 224, 234, 236, 247, 250, 251, 367, 412, 417, 418], "ζ = 1/2": [42, 67, 74, 74, 88, 88, 127, 127, 132, 132, 157, 189, 216, 220, 222, 233, 233, 250, 250, 250, 363, 414, 418, 418]}, "(ζ, ζ, ζ)": {"ζ = 0": [0, 0, 0, 78, 78, 78, 124, 124, 124, 187, 187, 187, 235, 235, 235, 243, 243, 243, 252, 252, 404, 408, 408, 408], "ζ = 1/8*": [31, 31, 44, 76, 78, 78, 123, 123, 124, 182, 182, 187, 230, 230, 233, 243, 243, 244, 249, 249, 390, 410, 410, 415], "ζ = 1/4*": [51, 51, 68, 75, 79, 79, 122, 122, 128, 168, 168, 182, 221, 221, 230, 234, 234, 247, 252, 252, 371, 414, 414, 419], "ζ = 3/8*": [52, 52, 55, 84, 84, 88, 124, 124, 135, 149, 149, 174, 212, 212, 227, 227, 227, 254, 256, 256, 357, 419, 419, 421], "ζ = 1/2": [47, 47, 47, 90, 90, 90, 128, 128, 137, 137, 137, 171, 208, 208, 226, 226, 226, 258, 258, 258, 352, 422, 422, 422]}}, "density_of_states": {"bin_width_cm-1": 25, "percent_of_modes": [0, 4, 11, 10, 8, 7, 4, 6, 7, 21, 6, 0, 0, 0, 3, 2, 13]}, "mean_frequency_cm-1": 200, "mean_frequency_by_element_cm-1": {"Cu": 122, "Mo": 206, "S": 257}, "debye_temperature_of_the_mean_frequency_K": 384, "widest_gap_cm-1": 94, "branch_groups": [{"branches": 6, "range_cm-1": [0, 90], "kinetic_energy_percent": {"Cu": 69, "S": 20, "Mo": 11}}, {"branches": 6, "range_cm-1": [122, 189], "kinetic_energy_percent": {"Cu": 63, "Mo": 24, "S": 13}}, {"branches": 8, "range_cm-1": [208, 258], "kinetic_energy_percent": {"S": 87, "Cu": 13}}, {"branches": 4, "range_cm-1": [352, 422], "kinetic_energy_percent": {"S": 77, "Mo": 22}}], "zero_point_energy_meV_per_atom": 37.2, "vibrational_free_energy_meV_per_atom": {"50 K": 37, "100 K": 33, "200 K": 15, "298 K": -13, "600 K": -141, "1000 K": -370}, "vibrational_entropy_J_per_K_mol_atoms": {"50 K": 3.9, "100 K": 11.0, "200 K": 23.1, "298 K": 31.7, "600 K": 48.3, "1000 K": 60.8}, "isochoric_heat_capacity_J_per_K_mol_atoms": {"50 K": 6.8, "100 K": 13.9, "200 K": 20.5, "298 K": 22.7, "600 K": 24.3, "1000 K": 24.7}, "isochoric_specific_heat_at_298_K_J_per_g_K": 0.437, "mean_on_site_force_constant_N_per_m": {"Cu": 70, "Mo": 347, "S": 144}, "rms_displacement_along_one_axis_at_298_K_Å": {"Cu": 0.13, "Mo": 0.09, "S": 0.107}, "rms_displacement_along_one_axis_at_0_K_Å": {"Cu": 0.053, "Mo": 0.037, "S": 0.052}}, "ground_state": {"method": "r²SCAN", "program": "dft", "energy_above_hull_meV_per_atom": 83, "magnetic_order": "ferromagnetic"}, "notes_on_the_results": {"notes": ["The zone's boundary is listed only where a wave doubles the cell. The softest mode there has 75% of its kinetic energy on Cu and 25% on S. Cu moves furthest.", "The forces are those of its calculated ferromagnetic order at 0 K.", "The remaining notes are on the crystal's structure and ground state.", "The Mo ions lie on a symmetry axis and, by a rough count from the net moment, may have their d level partly filled. Uniform strains that split it led to no clearly lower state, but no run started from a Jahn–Teller distortion that alternates from ion to ion. So r²SCAN could have missed a gap that needs such a distortion, or an order of the orbitals or charges."]}, "run_times": {"this_property": ["r²SCAN single point (8 atoms, 864 k-points, spin-polarised): 36 s on 4 vCPUs (AMD EPYC).", "r²SCAN single point, 15 runs (spin-polarised): from 55 s (8 atoms, 864 k-points) to 2.6 min (16 atoms, 432 k-points) on 16 vCPUs (AMD EPYC), summing to 28 min.", "phonopy, phonon spectrum and thermal properties from given force constants (8 atoms): 2 s on 4 vCPUs (AMD EPYC).", "phonopy, phonon density of states from given force constants (8 atoms): 2 s on 4 vCPUs (AMD EPYC).", "phonopy, phonon dispersion from given force constants (8 atoms): 2 s on 4 vCPUs (AMD EPYC).", "Together these used 7.5 vCPU-hours."]}}